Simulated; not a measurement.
{"formula": "Y2ScP3", "space_group": "P-3m1", "property": "Bader charges", "method": {"name": "r²SCAN, with Bader's analysis of the density", "program": "our DFT code", "known_error": "In our tests on over 100 crystals, our DFT code's and VASP's mean charges of an element differed by 0.01 e in the median, and by about 0.3 e at most, in perchlorates, where our DFT code's match a calculation with all the electrons."}, "notes": ["Sites are numbered by element in the order of the structure's list, and are given only where an element's atoms differ by 0.05 e or more.", "A Bader charge is not an oxidation state: in a salt it's usually smaller, and in an alloy it also counts how the atoms share the space.", "Our own script averages the atoms' charges, and gives any maximum of the density on a bond between two like atoms of a non-metal or metalloid to those atoms.", "Electrons between the atoms, as in an electride, count as an atom's unless the density has a maximum there."], "structure": {"cell": {"a": 3.937, "c": 9.625}, "sites": [["Y", "2d", "1/3", "2/3", 0.3271], ["Sc", "1a", 0, 0, 0], ["P", "1b", 0, 0, 0.5], ["P", "2d", "1/3", "2/3", 0.8464]], "relaxed_in": "r²SCAN", "starting_structure": "a calculated one from the Open Quantum Materials Database"}, "values": {"mean_charges_e": {"Y": 1.84, "Sc": 1.74, "P": -1.81}, "charges_of_unlike_sites_e": {"P1": -1.85, "P2": -1.79}, "mean_basin_volumes_Å3": {"Y": 14.8, "Sc": 10.9, "P": 29.6}}, "ground_state": {"method": "r²SCAN", "program": "our DFT code", "energy_above_hull_meV_per_atom": 19, "magnetic_order": "none"}, "run_times": {"this_property": ["Our DFT code, r²SCAN single point with Bader charges (6 atoms, 845 k-points): 11 s on 4 vCPUs (AMD EPYC)."]}}